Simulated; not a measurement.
{"formula": "KPbSnCl5", "space_group": "C2/c", "property": "relaxed structure and formation energy", "method": {"name": "r²SCAN+rVV10", "program": "dft"}, "notes": ["A learned potential took the relaxation's first steps, and DFT finished it. No distortion of lower symmetry was looked for, except any that an order of spins or orbitals brings, so the crystal may be unstable against one.", "The values with spin–orbit coupling rest on a further run, with no atom moved. All the others leave it out. In our tests on four compounds of Pb, formation energies lay 0.12 eV per atom below measured enthalpies on average without the coupling, and 0.03 below with it.", "The hull is built from a list of measured and predicted phases of these elements, in the same method. Most of those were relaxed by a learned potential and then loosely by DFT, which in a few left the potential's cell as it was.", "Without spin–orbit coupling, which lowers free atoms of Tl, Pb, Bi and Po, the cohesive energy is too high.", "A label such as Cl1 counts that element's sites, in the structure's order.", "The formation energy is relative to bcc K, fcc Pb, grey Sn and Cl₂ molecules.", "Our list of phases has no other structure of this formula, so none was compared.", "Without spin–orbit coupling, the gap in r²SCAN+rVV10 of a halide of Tl or Pb is typically about 10% too narrow.", "With spin–orbit coupling a gap in r²SCAN+rVV10 is usually too narrow, so it needn't be nearer the real one than the gap without."], "values": {"formation_energy_eV_per_atom": -1.512, "energy_above_hull_meV_per_atom": 89, "cohesive_energy_eV_per_atom": 3.27, "band_gap_eV": 3.23, "gap_is_direct": false, "least_direct_gap_eV": 3.41, "density_g_per_cm3": 3.49, "volume_Å3_per_atom": 32.23, "magnetic_order": "none", "formation_energy_with_spin_orbit_eV_per_atom": -1.47, "band_gap_with_spin_orbit_eV": 2.67, "least_direct_gap_with_spin_orbit_eV": 2.79, "dimensions_of_bonding": 3, "is_polar": false, "nearest_neighbours_Å": {"Sn–Cl": 2.58, "Pb–Cl": 2.85, "K–Cl": 3.08}, "neighbours": {"K": "7 Cl at 3.08 to 3.33 Å", "Pb": "6 Cl (2 at 2.85, 2 at 2.90 and 2 at 2.93 Å) [PbCl₆ octahedron, angles 76 to 104°]", "Sn": "4 Cl (2 at 2.58 and 2 at 2.80 Å) [SnCl₄, with angles of 87, 89, 93 and 176°]", "Cl1": "2 Pb at 2.85 Å and 1 K at 3.08 Å", "Cl2": "1 Sn at 2.58 Å, 1 Pb at 2.93 Å (Sn–Cl–Pb 133°) and 1 K at 3.31 Å", "Cl3": "1 Sn at 2.80 Å, 1 Pb at 2.90 Å and 2 K at 3.20 and 3.33 Å"}, "shortest_distances_of_other_pairs_Å": {"Pb–Sn": 3.91}, "lowest_mixture_of_other_formulas": [{"formula": "KPb2Cl5", "space_group": "P2_1/c", "share_of_atoms": 0.5, "formation_energy_eV_per_atom": -1.688, "structure_is_from": "the Materials Project"}, {"formula": "KSn2Cl5", "space_group": "I4/mcm", "share_of_atoms": 0.5, "formation_energy_eV_per_atom": -1.514, "structure_is_from": "the Materials Project"}], "energy_above_that_mixture_meV_per_atom": 89}, "structure": {"cell": {"a": 10.243, "b": 11.206, "c": 9.764, "beta": 113.04}, "sites": [["K", "4e", 0, 0.0862, 0.25], ["Pb", "4c", 0.25, 0.25, 0], ["Sn", "4e", 0, 0.503, 0.25], ["Cl", "4e", 0, 0.8114, 0.25], ["Cl", "8f", 0.0172, 0.3356, 0.077], ["Cl", "8f", 0.206, 0.011, 0.0882]], "relaxed_in": "r²SCAN+rVV10", "before_relaxation": {"source": "a calculated one from the Alexandria database", "space_group": "C2/c", "cell": {"a": 10.406, "b": 11.501, "c": 10.293, "beta": 113.44}, "sites": [["K", "4e", 0, 0.0733, 0.25], ["Pb", "4c", 0.25, 0.25, 0], ["Sn", "4e", 0, 0.4928, 0.25], ["Cl", "4e", 0, 0.7951, 0.25], ["Cl", "8f", 0.0271, 0.3293, 0.0878], ["Cl", "8f", 0.2081, 0.016, 0.0837]]}}, "notes_on_the_results": {"notes": ["Through its 6 Cl, Pb shares corners with 2 Pb (Pb–Cl–Pb 152°) and 4 Sn. Through its 4 Cl, Sn shares corners with 4 Pb. That count leaves out K.", "No moments survive from a start with parallel spins.", "The band gap is indirect, from a point near k = (0.87, 0, −0.52) to Γ. The least direct gap lies at Γ. Here k is in the reciprocal axes of the conventional cell."], "on_the_method": {"known_error": "On compounds with a large volume per atom in our tests, it missed measured formation enthalpies by 0.06 eV per atom and volumes by 1.7% on average. Its competing phases and elements may have used any of our builds. Put on one zero, their energies agreed within 0.13 meV per atom in nine of ten, but about one magnetic run in fifty ended in another state."}}, "run_times": {"relaxation_and_ground_state": ["The learned potential PET-MAD, first guess at the structure, which DFT may not use (16 atoms): 19 s on 4 vCPUs (AMD EPYC).", "r²SCAN+rVV10 single point, 2 runs (16 atoms): 16 s (16 k-points) and 31 s (18 k-points, spin-polarised) on 4 vCPUs (Intel Xeon).", "r²SCAN+rVV10 single point (16 atoms, 96 k-points): 11 s on 16 vCPUs (Intel Xeon).", "r²SCAN+rVV10 relaxation (16 atoms, 18 k-points, 7 steps): 11 s on 16 vCPUs (Intel Xeon).", "r²SCAN+rVV10 single point with band energies, 3 runs (16 atoms, 18 k-points): from 6 s (bands at 54 k-points) to 13 s (bands at 48 k-points) on 16 vCPUs, summing to 25 s.", "r²SCAN+rVV10+SOC single point with band energies, 2 runs (16 atoms, 16 k-points): 15 s (bands at 10 k-points) and 17 s (with a search for the band edges over many further k-points) on 16 vCPUs (Intel Xeon).", "Together these used 25 vCPU-minutes."]}}